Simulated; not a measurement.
{"formula": "LiCaYBr6", "space_group": "P-31c", "property": "point defect", "of": {"defect": "Zr on Y's site"}, "method": {"name": "HSE06 supercell at one k-point, with the atoms held where r²SCAN+rVV10 left them after a search in PBEsol, and corrected for its size", "program": "VASP 6.6.1, with our DFT code for the band gap and the permittivities, and pydefect 0.10.1 for the correction"}, "notes": ["Charges from +1 to −1 were calculated, in a supercell of 54 atoms whose images lie 12.0 Å apart. There, at one mean-value k-point, away from Γ, VASP relaxed ten defect structures with PBEsol, and then, with r²SCAN+rVV10, the best at each charge that the defect held. A relaxation stops, often at its first step in the second functional, once it is predicted to gain under 4 meV more in the first or 8 meV in the second, and that gain is counted. One that runs out of steps may have up to 50 meV left. The size correction (after Kumagai and Oba) uses a static permittivity of 8.3 to 8.7 by axis.", "Where Zr has a partly filled d or f shell, its levels are less sure, since its structures and spins come from semilocal functionals, and a hybrid too can misplace such a shell.", "Each charge's spin was chosen at a k-point that splits degenerate levels, and in PBEsol unless another came close there, so a higher one may be the true one. Only the nearest neighbours are listed, so longer bonds may be left out.", "The remaining notes are on the crystal's structure and ground state.", "The gap of a halide in r²SCAN+rVV10 is typically 25 to 35% too narrow, by our tests."], "caution": "Some of these results are doubtful; see the notes after them.", "values": {"host_band_gap_eV": 5.22, "stable_charges": [1, 0, -1], "transition_levels": [{"charges": "+1/0", "above_valence_band_eV": 2.98, "below_conduction_band_eV": 2.23}, {"charges": "0/-1", "above_valence_band_eV": 4.43, "below_conduction_band_eV": 0.79}]}, "structure": {"cell": {"a": 6.932, "c": 12.756}, "sites": [["Li", "2c", "1/3", "2/3", 0.25], ["Ca", "2b", 0, 0, 0], ["Y", "2d", "2/3", "1/3", 0.25], ["Br", "12i", 0.0074, 0.3499, 0.127]], "relaxed_in": "r²SCAN+rVV10", "starting_structure": "a calculated one from the Alexandria database"}, "ground_state": {"method": "r²SCAN+rVV10", "program": "our DFT code", "energy_above_hull_meV_per_atom": 9, "magnetic_order": "none"}, "notes_on_the_results": {"notes": ["VASP then ran HSE06 on three of the defect's structures and on the perfect cell, with the atoms held. Those are the states that were stable in r²SCAN or might become so, with any other spin that lay lowest in PBEsol but that neither of the two could hold, and the hybrid hasn't tested any other charge. The valence-band top is the perfect cell's highest level, moved by r²SCAN's step from its k-point to the true top, and the gap of 5.2 eV is HSE06's by our DFT code.", "As the Fermi level rises through the gap, the defect's charge goes from +1 to 0, then −1. (+1/0) lies 2.98 eV above the valence-band top and 2.23 eV below the conduction-band bottom. (0/−1) lies 4.43 eV above the valence-band top and 0.79 eV below the conduction-band bottom.", "Counting from the valence-band top, the study from r²SCAN+rVV10's energies, in the same gap, has (+1/0) at 3.03 eV; (0/−1) at 4.36 eV.", "At a charge of +1, it has 6 Br at 2.64 Å, where Y had 6 Br at 2.79 Å. At a charge of 0, with one unpaired electron and 97% of the atoms' spin on one Zr, it has 6 Br at 2.71 to 2.74 Å, where Y had 6 Br at 2.79 Å. At a charge of −1, with two unpaired electrons and 97% of the atoms' spin on one Zr, it has 6 Br at 2.82 Å, where Y had 6 Br at 2.79 Å.", "HSE06 often makes so wide a gap too narrow, by a few tenths of an eV or, in the widest, by over 2 eV, so levels may lie further from one edge or both than is given, and one just inside the true gap may be missed."], "on_the_method": {"known_error": "Twenty donors' levels were 0.13 eV from measured ones on average, but the eight deeper than 0.1 eV were 0.3 off and the worst 1.2."}}, "run_times": {"this_property": ["Our DFT code, r²SCAN single point, 2 runs (18 atoms): 13 s (32 k-points) and 17 s (75 k-points) on 4 vCPUs (Intel Xeon).", "Our DFT code, r²SCAN single point with band energies (18 atoms, 32 k-points, bands at 25 k-points): 7 s on 16 vCPUs (Intel Xeon).", "Our DFT code, r²SCAN single point with band energies, 2 runs (18 atoms): 18 s (48 k-points, bands at 4 k-points) and 19 s (32 k-points, bands at 9 k-points) on 4 vCPUs (Intel Xeon).", "Our DFT code, HSE06 single point (18 atoms, 12 k-points): 29 s on 16 vCPUs (Intel Xeon).", "Our DFT code, r²SCAN DFPT Γ-point phonons, permittivity and Born charges with their ground state (18 atoms, 32 k-points, further k-points of its own for the field's response): 39 s on 16 vCPUs (Intel Xeon).", "pydefect, finite-size charge corrections, 12 runs: 2 to 3 s each on 4 vCPUs, summing to 27 s.", "Its runs, timed or not, include those on the perfect crystal, and the semilocal search for the defect's structures."]}}